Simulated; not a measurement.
{"film": "amorphous Ga₂O₃", "defect": "one added H", "method": "Plane-wave PAW DFT in VASP 6.6.1, with the potentials In_d, Ga_d_GW, Zn, O and H, at 450 eV, in a periodic amorphous cell of about 72 metal atoms, made self-consistent at the one k-point (¼, ¼, ¼). Each run begins with a rough one in PBEsol, which in a charged cell gives a BRMIX warning, as it starts from neutral atoms. Every run is a single point at a structure that r²SCAN relaxed in our DFT code, in a cell that a learned potential had quenched. A defect's structure is a minimum from a search about one site. It needn't be the lowest there, nor its charge the stable one. The cell has one defect for about 100 O, and a uniform background cancels any charge. Its O are matched to the perfect film's by the least movement, which also names any vacant site, and a distance from the defect is from the nearest of that site and its H. r²SCAN and LAK are meta-GGAs, and HSE06 is a screened hybrid. A hyperfine coupling, as ESR or ENDOR sees it, is between the cell's one unpaired electron and a nucleus, with the atoms at rest, scalar relativity and no spin–orbit coupling. It has an isotropic (Fermi contact) part and a dipolar one, and its principal values include both. The core's polarisation is included for O, and left out for the metals. The nuclear g-factors are 5.586 for ¹H, −0.758 for ¹⁷O, 1.231 for ¹¹⁵In, 1.344 for ⁶⁹Ga and 0.350 for ⁶⁷Zn, from PySCF's table. An atom's spin is that within its own sphere, so the atoms' spins add up to less than one, and H's small sphere holds only about 37% of a neutral H atom's. The spread is the share of the atoms over which the spin lies, by the participation ratio of their spins' sizes. The pattern's standard deviation is that in field of all the ESR lines together, resolved splittings included, from the couplings of all the cell's In, Ga and H, taken as those isotopes, over all directions, at a g of 2 and in a much greater field. It isn't one line's width, and where one nucleus gives most of it, ESR may see separate lines. In, Ga and Zn count as bonded to O within 2.65, 2.35 and 2.5 Å, and to H within 2.45, 2.2 and 2.25, and H to O within 1.3. Sites with no such form, which can be most of them, give no value. Two sites that lead to one form count once, and a quantity is over those that have it in all its methods.", "film's_making": "The film is modelled by 8 cubic, periodic and stoichiometric cells of 180 atoms, with no surface and no hydrogen of their own. A learned potential cooled each from a melt, at 10 K/ps from 1,900 to 700 K, at no pressure. r²SCAN relaxed the cells to zero pressure, though a cube keeps a shear stress of about 1 GPa, and aged them: it put a vacancy (neutral, and +2) or a proton at each O, or a hydride beside each metal atom, relaxed, undid that and relaxed again, and kept any form that was over 0.04 eV lower with no O–O or metal–metal bond. A wider search can still find lower ones. A sputtered or ALD film isn't made so, and its structure may differ.", "known_errors": "Such a form is almost never the stable one, and many sites have none. Of about 2,100, 99% lay over the mean of the two neighbouring charges in HSE06, and a neutral H atom by 1.7 to 3.2 eV. In eight small radicals in r²SCAN, each element's largest principal values were on average within 3% of those of PySCF with all electrons. In another, whose spin lies in a p orbital of O, r²SCAN's isotropic part there was 50% too large, and HSE06's 4%. At a Zn with spin in its d shell, the core's term that is left out can exceed the isotropic coupling. In six defects' cells in r²SCAN, four k-points moved the largest isotropic coupling by at most 3%, though in three the gap closed, so a larger cell, which wasn't tried, might not hold the electron so. LAK's and HSE06's values are at r²SCAN's structure, and would differ at their own. No second code has repeated a film.", "lab_check": "Against the largest principal values at ten nuclei, of interstitial Zn in ZnSe, H in CaF₂, muonium in MgO and the radicals ZnH, GaO and InO, HSE06's median miss was 5%, with eight within 30%, which passes our bars of 15% and three quarters. r²SCAN's was 5%, and LAK's 6%. But the only Ga and In among them, in GaO and InO, were 46 and 68% too small in HSE06, 30 and 44% in r²SCAN, and 10 and 12% in LAK. We found no measured coupling of a vacancy, or in a film.", "summary_of": "Hyperfine couplings", "density_g/cm³": 5.26, "cells": 5, "the standard deviation of the whole ESR pattern at charge 0 (with a neutral H atom or a hole on O), in mT": {"values": 7, "how_many_of_those_are_of_a_form_that": {"relaxes to another structure in HSE06, and ionises": 1, "relaxes to another structure in HSE06": 1}, "mean": {"r²SCAN": 20.5, "LAK": 20.7, "HSE06": 20.6}, "standard_deviation": {"r²SCAN": 3.5, "LAK": 3.5, "HSE06": 3.7}}, "the standard deviation of the whole ESR pattern at charge 0 (with one electron trapped on metals), in mT": {"values": 4, "how_many_of_those_are_of_a_form_that": {"is shallow in r²SCAN, and may ionise in a larger cell": 1}, "mean": {"r²SCAN": 109.6, "LAK": 113.7, "HSE06": 114.5}, "standard_deviation": {"r²SCAN": 15.4, "LAK": 15.7, "HSE06": 13.8}, "most": {"r²SCAN": 130.1, "LAK": 134.7, "HSE06": 132.9}}, "¹H's isotropic coupling at a hydroxyl's H at charge 0 (with one electron trapped on metals), in MHz": {"values": 4, "how_many_of_those_are_of_a_form_that": {"is shallow in r²SCAN, and may ionise in a larger cell": 1}, "mean": {"r²SCAN": -9, "LAK": -16, "HSE06": -13}, "standard_deviation": {"r²SCAN": 8, "LAK": 7, "HSE06": 6}, "least": {"r²SCAN": -19, "LAK": -26, "HSE06": -21}, "most": {"r²SCAN": -1, "LAK": -8, "HSE06": -6}}, "¹H's isotropic coupling at an H that isn't a hydroxyl's at charge 0 (with a neutral H atom or a hole on O), in MHz": {"values": 7, "how_many_of_those_are_of_a_form_that": {"relaxes to another structure in HSE06, and ionises": 1, "relaxes to another structure in HSE06": 1}, "mean": {"r²SCAN": 1093, "LAK": 1102, "HSE06": 1093}, "standard_deviation": {"r²SCAN": 233, "LAK": 233, "HSE06": 247}, "mean_by_the_atom's_neighbours,_or_for_a_hydroxyl's_H_by_its_O's": {"Ga (3 values)": {"r²SCAN": 932, "LAK": 936, "HSE06": 916}, "no metal (3 values)": {"r²SCAN": 1338, "LAK": 1348, "HSE06": 1354}}}, "⁶⁹Ga's isotropic coupling at the metal with the most spin at charge 0 (with a neutral H atom or a hole on O), in MHz": {"values": 7, "how_many_of_those_are_of_a_form_that": {"relaxes to another structure in HSE06, and ionises": 1, "relaxes to another structure in HSE06": 1}, "mean": {"r²SCAN": -54, "LAK": -66, "HSE06": -65}, "standard_deviation": {"r²SCAN": 120, "HSE06": 127}, "least": {"r²SCAN": -198, "LAK": -216, "HSE06": -225}}, "⁶⁹Ga's isotropic coupling at the metal with the most spin at charge 0 (with one electron trapped on metals), in MHz": {"values": 4, "how_many_of_those_are_of_a_form_that": {"is shallow in r²SCAN, and may ionise in a larger cell": 1}, "mean": {"r²SCAN": 2732, "LAK": 2837, "HSE06": 2858}, "standard_deviation": {"r²SCAN": 392, "LAK": 399, "HSE06": 350}, "most": {"r²SCAN": 3252, "LAK": 3368, "HSE06": 3325}}}